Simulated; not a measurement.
{"formula": "K4OsO6", "space_group": "R-3c", "property": "effective masses", "method": {"name": "r²SCAN without spin–orbit coupling or phonons, as the bare bands' conductivity masses, averaged over each edge's carriers at 300 K", "program": "The DFT code and BoltzTraP2 26.3.1"}, "notes": ["A carrier's mass is the harmonic mean over directions.", "The distance to the next band is the least at one k-point, among the states within 0.1 eV of the edge.", "A density-of-states mass gives the effective density of states at 300 K, and can lie under the conductivity mass where a band isn't parabolic.", "Spin–orbit coupling on its heavy atoms can change the masses markedly.", "Coordinates of k are in the reciprocal axes of the conventional cell.", "The remaining notes are on the crystal's structure and ground state.", "The gap in r²SCAN is typically 20 to 30% too narrow, by our tests.", "With spin–orbit coupling a gap in r²SCAN is usually too narrow, so it needn't be nearer the real one than the gap without."], "caution": "Some of these results are doubtful; see the notes after them.", "structure": {"cell": {"a": 10.046, "c": 12.797}, "sites": [["K", "6a", 0, 0, 0.25], ["K", "18e", 0.3563, 0, 0.25], ["Os", "6b", 0, 0, 0], ["O", "36f", 0.0178, 0.1589, 0.4159]], "relaxed_in": "r²SCAN", "starting_structure": "a calculated one from the Alexandria database"}, "values": {"electron_mass_mₑ": 7.9, "electron_masses_by_direction_mₑ": {"in the ab plane": 7.0, "along c": 10}, "electron_density_of_states_mass_mₑ": 15, "effective_density_of_conduction_states_at_300_K_per_cm3": 1.4e+21, "conduction_bottom_at": "zone-boundary point k = (0, 0.5, 1)", "distance_to_the_next_conduction_band_eV": 0.0, "hole_mass_mₑ": 23, "hole_masses_by_direction_mₑ": {"in the ab plane": 21, "along c": 28}, "hole_density_of_states_mass_mₑ": 21, "effective_density_of_valence_states_at_300_K_per_cm3": 2.3e+21, "valence_top_at": "near k = (0, 0, 1.12)", "distance_to_the_next_valence_band_eV": 0.0}, "ground_state": {"method": "r²SCAN", "program": "dft", "energy_above_hull_meV_per_atom": 0, "magnetic_order": "none"}, "notes_on_the_results": {"notes": ["With spin–orbit coupling the conduction bottom is at Γ, so the electrons' masses may differ from these."], "on_the_method": {"known_error": "We have no test on bands as narrow as its electrons' and holes', whose masses depend strongly on the functional, and whose real carriers often hop as small polarons."}}, "run_times": {"this_property": ["r²SCAN single point with band energies, 5 runs (22 atoms, 32 k-points): from 6 s (bands at 23 k-points) to 25 s (bands at 142 k-points) on 16 vCPUs, summing to 81 s.", "r²SCAN single point with band energies (22 atoms, 32 k-points, bands at 1 k-point): 13 s on 4 vCPUs (Intel Xeon).", "BoltzTraP2, band interpolation and Boltzmann transport (22 atoms, 12 bands, 293 irreducible k-points): 8 s on 4 vCPUs (Intel Xeon).", "Together these used 23 vCPU-minutes."]}}